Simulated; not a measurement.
{"formula": "Al3CrS6", "space_group": "R3", "property": "surface energy and band edges", "of": {"face": "(1 0 -1 1)", "terminations": ["S, with Al at 0.49 Å, S at 0.99 Å, S at 1.83 Å and Cr at 2.10 Å beneath it as cut", "S, with Al at 0.28 Å beneath it as cut"]}, "method": {"name": "r²SCAN on a slab", "program": "dft"}, "notes": ["The cut breaks 14.1 Al–S (2.38 to 2.44 Å) bonds per nm², for the two new faces together.", "The slab's two sides differ, so its energy and stress are their means, and any pair of numbers is in the order of the terminations.", "The slab is bare and stoichiometric. A learned potential (PET-OMat) chose its cut.", "The remaining notes are on the crystal's structure and ground state.", "r²SCAN can choose the wrong magnetic order, or give one to a crystal that really has none."], "caution": "Some of these results are doubtful; see the notes after them.", "values": {"mean_surface_energy_J_per_m2": null, "ionisation_energy_eV": null, "electron_affinity_eV": null}, "structure": {"cell": {"a": 6.009, "c": 16.947}, "sites": [["Al", "3a", 0, 0, 0], ["Al", "3a", 0, 0, 0.1782], ["Al", "3a", 0, 0, 0.4976], ["Cr", "3a", 0, 0, 0.8225], ["S", "9b", 0.0099, 0.3216, 0.0878], ["S", "9b", 0.0208, 0.6771, 0.5778]], "relaxed_in": "r²SCAN", "starting_structure": "a calculated one from the Alexandria database", "slab": {"atoms": 100, "thickness_A": 24.9, "surface_cell": {"a": 6.63, "b": 10.78, "gamma": 83.7}}}, "ground_state": {"method": "r²SCAN", "program": "dft", "energy_above_hull_meV_per_atom": 38, "magnetic_order": "antiferromagnetic"}, "notes_on_the_results": {"notes": ["As cut, the slab has an electric field inside, from a polar cut or from charge that passes between its sides, and it wasn't relaxed. Another termination of this face needn't have one. Such a field tilts a slab's levels, and makes its energy depend on its thickness. So its figures are unreliable, and none is given as a value.", "The remaining notes are on the crystal's structure and ground state.", "Without a U, the gap in r²SCAN of a compound with moments on an open d shell can be several times too narrow."], "on_the_method": {"known_error": "None applies, since it gives no value."}}, "run_times": {"this_property": ["The learned potential PET-OMat, first guess at the structure, which DFT may not use (20 atoms): 7 s on 4 vCPUs (AMD EPYC).", "The learned potential PET-OMat, screening and relaxations of candidate slabs, 6 runs: from 54 s (at most 96 atoms, 1 face) to 5.5 min (at most 200 atoms, 2 faces) on 16 vCPUs, summing to 14 min.", "r²SCAN single point, 27 runs (spin-polarised): from 6 s (20 atoms, 40 k-points) to 20 min (120 atoms, 35 k-points, cell with vacuum) on 16 vCPUs, summing to 82 min.", "r²SCAN relaxation in a fixed cell, 5 runs (spin-polarised, cell with vacuum): from 52 s (40 atoms, 6 k-points, 7 steps) to 15 min (100 atoms, 18 k-points, 11 steps) on 16 vCPUs, summing to 22 min.", "r²SCAN single point with band energies, 3 runs (spin-polarised): from 7 s (20 atoms, 24 k-points, bands at 1 k-point) to 11 min (100 atoms, 36 k-points, bands at 17 k-points, cell with vacuum) on 16 vCPUs, summing to 13 min.", "HSE06 single point with band energies (20 atoms, 24 k-points, bands at 3 k-points, spin-polarised): 62 s on 16 vCPUs (AMD EPYC).", "HSE06 single point, 2 runs (spin-polarised, cell with vacuum): 2.6 min (40 atoms, 6 k-points) and 12 min (60 atoms, 8 k-points) on 16 vCPUs (AMD EPYC).", "Together these used 39 vCPU-hours.", "These runs were for 6 cuts of its faces together."]}}